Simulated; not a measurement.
{"formula": "YPd4Sn12", "space_group": "Im-3", "property": "optical response and colour of a metal", "method": {"name": "r²SCAN", "program": "dft", "known_error": "In our tests on 21 metals, its reflectance near 633 nm missed the measured one by 4 percentage points in the median, but by 19 to 28 in copper, TiN and AuAl₂, and in an earlier test by 38 in VN."}, "notes": ["The spectrum is that of independent particles, without local fields or spin–orbit coupling. The free electrons' damping isn't calculated, but taken as 0.1 eV. The transitions between bands are smeared by 0.1 eV, and their lifetimes, which would smooth peaks and dips, are left out.", "A reflectance is a flat surface's at normal incidence, and the colour is that of its mirror reflection in daylight. They and ε are means over polarisations. The film is free-standing and has that mean ε, and the sunlight is AM1.5G. The sphere is far smaller than the wavelength, and a value for a range is a mean over photon energy. The dip is the lowest clear local minimum from 390 to 750 nm, and its place is only rough.", "The lowest plasmon is taken as the first energy at which ε₁ rises through zero with an ε₂ under 2, or under 5 if that zero is sharp. The strongest peak of energy loss can lie far higher. Over 8 eV ε₁ often grazes zero, so the plasmon can be many eV wide, and another zero could have counted. Its energy hasn't been tested against measurement.", "The remaining notes are on the crystal's structure and ground state.", "r²SCAN puts grey tin, the reference for Sn, about 0.1 eV per atom too far below white tin, the metal (against the real difference in Mehl et al., arXiv:2010.07168). So a metal's formation energy can be about 0.1 eV too high for each Sn atom, as our fit to measured intermetallics also finds, with a wide scatter. That changes its energy above the hull only where elemental Sn is a competing phase."], "structure": {"cell": {"a": 9.425}, "sites": [["Y", "2a", 0, 0, 0], ["Pd", "8c", 0.25, 0.25, 0.25], ["Sn", "24g", 0, 0.1591, 0.3429]], "relaxed_in": "r²SCAN", "starting_structure": "a guess, made by putting other elements into a known structure and scaling its cell"}, "values": {"unscreened_plasma_energy_of_free_electrons_eV": 3.32, "lowest_plasmon_eV": 13.93, "interband_onset_eV": null, "reflectance_percent": {"450 nm": 64, "550 nm": 70, "633 nm": 66, "650 nm": 66}, "permittivity_at_633_nm": {"ε1": -9.1, "ε2": 31}, "dip_in_reflectance": {"wavelength_nm": 740, "reflectance_percent": 66}, "interband_ε2": {"0.5 eV": 100, "0.75 eV": 76, "1 eV": 58, "1.25 eV": 52, "1.5 eV": 36, "2 eV": 31, "3 eV": 14, "5 eV": 4.6}, "plasmonic_quality_−ε1/ε2_at_633_nm": 0.29, "colour_CIELAB": {"L*": 87, "a*": -4, "b*": 3, "C*": 5}, "sunlight_absorbed_by_an_opaque_piece_percent": 31, "daylight_through_a_10_nm_film_percent": 14, "absorption_of_a_small_sphere_in_water_um2_per_um3": {"400 to 700 nm": 12, "700 to 1350 nm": 3.3}, "mean_interband_ε2_from_800_to_2500_nm": 61}, "ground_state": {"method": "r²SCAN", "program": "dft", "energy_above_hull_meV_per_atom": 77, "magnetic_order": "none"}, "notes_on_the_results": {"notes": ["With the transitions between bands, the lowest plasmon lies at 13.93 eV, where the mean ε₁ rises through zero and ε₂, with the free electrons' part, is 0.64.", "The mean ε₂ of the transitions between bands is already over 1 at 0.3 eV, the lowest energy that is looked at, so no onset is given. A clear window, in which it stays under 1 just above the plasmon, is looked for only where the plasmon lies under 5 eV.", "The absorption of a small sphere of it in water has no strong, clear peak between 0.5 and 5 eV, but rises to 105 μm² per μm³ by 5 eV. The sphere's plasmon needs ε₁ near −3.5 and a small ε₂."]}, "run_times": {"this_property": ["r²SCAN single point with independent-particle optics (17 atoms, 6×6×6 k-mesh, 269 bands, k·p interpolation between the k-points): 3.4 min on 4 vCPUs (Intel Xeon)."]}}